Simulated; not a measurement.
{"series": "MoO2I* → MoOI* + O*, on the clean faces of conductors", "what_changes": "the face", "about": "These values are gathered from the members' own records, and the series may have further members that aren't given here. A pair of members is compared in the methods that have both. The methods disagree on it if two put it in opposite orders, each by more than any stated margin, and it's otherwise too close to tell if one is within that margin. Signs are counted likewise. A percentage is null where the mean size is within the margin. Agreement between methods doesn't show that they're right.", "quantities": [{"quantity": "the reaction's energy, in eV", "methods_and_checks": ["Plane-wave PAW DFT. rev-vdW-DF2 made the structures and vibrations, from starts that learned potentials proposed, and r²SCAN+rVV10, optB88-vdW and RPBE are single points on those structures. optB88-vdW is close kin to rev-vdW-DF2, so their agreement shows little, and RPBE has no dispersion, so it binds large fragments too weakly. A star marks what is adsorbed. Each fragment is alone in its cell on a clean face, where a film that grows is crowded and rough. Energies are electronic, with no zero-point energy unless they say so. Against 9 binding energies of H, O and small molecules on Ru, Rh and Ir, derived from measurements, the mean absolute error was 0.33 eV (29% of the mean size) in rev-vdW-DF2, 0.49 (43%) in r²SCAN+rVV10, 0.33 (29%) in optB88-vdW and 0.29 (25%) in RPBE. In rev-vdW-DF2, all of them were too strong. RPBE's error is mostly that of NH₃ and two alkanes, which it binds too weakly or not at all. In rev-vdW-DF2, 7 differences between them of over 0.2 eV (0.61 on average) were 25% off, and 100% had the right sign. So rev-vdW-DF2 missed our pass mark (0.2 eV and 25%, with differences under 50% off and 85% right in sign). Trends between faces are barely tested. No measured case had a halogen, a precursor or a large ligand, or was on Mo or a compound. In all 26 whole reactions that were checked against tabulated enthalpies (of metal halides, carbonyls and RuO₄), all four methods put the way from the gaseous precursor to the film too far uphill, by a mean 1.6 to 1.9 eV a molecule (47% to 57% of the mean size). Their spread doesn't show this error, and how it's shared among the steps is unknown."], "members": [{"member": "Mo(110)", "note": "MoO2I* is 0.47 eV higher in rev-vdW-DF2 in the lowest pose found with no bond past the usual limit.", "rev-vdW-DF2": -0.4, "r²SCAN+rVV10": -0.45, "optB88-vdW": -0.42, "RPBE": -0.5}, {"member": "Mo(111)", "note": "MoO2I* has a pose 0.33 eV lower in rev-vdW-DF2 that counts as broken, though its Mo–I distance is only 3.57 Å, so its energy depends on where a bond is taken to end.", "rev-vdW-DF2": 0.1, "r²SCAN+rVV10": 0.14, "optB88-vdW": 0.15, "RPBE": 0.15}, {"member": "Mo(321)", "rev-vdW-DF2": -0.78, "r²SCAN+rVV10": -0.87, "optB88-vdW": -0.77, "RPBE": -1.0}, {"member": "Mo₃Si(110)", "rev-vdW-DF2": 0.22, "r²SCAN+rVV10": 0.27, "optB88-vdW": 0.22, "RPBE": 0.3}, {"member": "Mo₅Si₃(110)", "rev-vdW-DF2": -0.43, "r²SCAN+rVV10": -0.48, "optB88-vdW": -0.45, "RPBE": -0.42}, {"member": "hexagonal MoSi₂(10-11)", "rev-vdW-DF2": -0.1, "r²SCAN+rVV10": -0.05, "optB88-vdW": -0.11, "RPBE": -0.03}, {"member": "tetragonal MoSi₂(110)", "rev-vdW-DF2": -0.06, "r²SCAN+rVV10": -0.25, "optB88-vdW": -0.08, "RPBE": -0.06}, {"member": "tetragonal MoSi₂(112)", "note": "MoO2I* moves distant atoms of the slab by up to 0.41 Å, so its energy may include a change of the face itself.", "rev-vdW-DF2": -0.07, "r²SCAN+rVV10": -0.1, "optB88-vdW": -0.1, "RPBE": 0.01}], "agreement": {"margin": 0.05, "all methods but RPBE": {"on_each_member's_sign": {"agree": 7, "disagree": 0, "too_close_to_tell": 1}, "on_each_pair's_order": {"agree": 24, "disagree": 0, "too_close_to_tell": 4}}, "all methods": {"on_each_member's_sign": {"agree": 6, "disagree": 0, "too_close_to_tell": 2}, "on_each_pair's_order": {"agree": 24, "disagree": 0, "too_close_to_tell": 4}}, "r²SCAN+rVV10 against rev-vdW-DF2": {"on_each_member's_sign": {"agree": 7, "disagree": 0, "too_close_to_tell": 1}, "on_each_pair's_order": {"agree": 24, "disagree": 0, "too_close_to_tell": 4}, "mean_difference": -0.0337, "mean_absolute_difference_as_percent_of_the_mean_size": 25.5, "mean_absolute_difference_in_changes_between_members_as_percent_of_their_mean_size": 25.0}, "optB88-vdW against rev-vdW-DF2": {"on_each_member's_sign": {"agree": 8, "disagree": 0}, "on_each_pair's_order": {"agree": 24, "disagree": 0, "too_close_to_tell": 4}, "mean_difference": -0.005, "mean_absolute_difference_as_percent_of_the_mean_size": 7.4, "mean_absolute_difference_in_changes_between_members_as_percent_of_their_mean_size": 7.3}, "RPBE against rev-vdW-DF2": {"on_each_member's_sign": {"agree": 6, "disagree": 0, "too_close_to_tell": 2}, "on_each_pair's_order": {"agree": 24, "disagree": 0, "too_close_to_tell": 4}, "mean_difference": -0.00375, "mean_absolute_difference_as_percent_of_the_mean_size": 28.2, "mean_absolute_difference_in_changes_between_members_as_percent_of_their_mean_size": 30.4}}}, {"quantity": "the barrier, as the rise from the reactants to the highest of them, the top and the products, in eV", "methods_and_checks": ["Plane-wave PAW DFT. rev-vdW-DF2 made the structures and vibrations, from starts that learned potentials proposed, and r²SCAN+rVV10, optB88-vdW and RPBE are single points on those structures. optB88-vdW is close kin to rev-vdW-DF2, so their agreement shows little, and RPBE has no dispersion, so it binds large fragments too weakly. A star marks what is adsorbed. Each fragment is alone in its cell on a clean face, where a film that grows is crowded and rough. Energies are electronic, with no zero-point energy unless they say so. Against 15 barriers of small molecules on Ru, Rh, Ir and NiAl, derived from measurements (three are those of functionals that match molecular beams, one of them RPBE), the mean absolute error was 0.41 eV (46% of the mean size) in rev-vdW-DF2, 0.50 (55%) in r²SCAN+rVV10, 0.35 (39%) in optB88-vdW and 0.16 (18%) in RPBE. On average rev-vdW-DF2 put the 7 from the gas 0.56 eV (77%) too low, the 5 splittings on the surface 0.29 eV (31%) too low and the 3 recombinations 0.28 eV (22%) too high. In rev-vdW-DF2, 29 differences between them of over 0.2 eV (0.87 on average) were 58% off, and 86% had the right sign. So rev-vdW-DF2 missed our pass mark (0.2 eV and 25%, with differences under 50% off and 85% right in sign). RPBE met it. Trends between faces are barely tested. No measured case had a halogen, a precursor or a large ligand, or was on Mo or a silicide. In all 26 whole reactions that were checked against tabulated enthalpies (of metal halides, carbonyls and RuO₄), all four methods put the way from the gaseous precursor to the film too far uphill, by a mean 1.6 to 1.9 eV a molecule (47% to 57% of the mean size). Their spread doesn't show this error, and how it's shared among the steps is unknown."], "members": [{"member": "Mo(110)", "note": "The Mo–O distance is already 2.81 Å in the minimum before this saddle, which is past what counts as a bond. MoO2I* is 0.47 eV higher in rev-vdW-DF2 in the lowest pose found with no bond past the usual limit. On a rigid slab the saddle has no imaginary mode, so its lowest one is left out of the rates.", "rev-vdW-DF2": 0.28, "r²SCAN+rVV10": 0.3, "optB88-vdW": 0.26, "RPBE": 0.19}, {"member": "Mo(111)", "note": "MoO2I* has a pose 0.33 eV lower in rev-vdW-DF2 that counts as broken, though its Mo–I distance is only 3.57 Å, so its energy depends on where a bond is taken to end.", "rev-vdW-DF2": 0.66, "r²SCAN+rVV10": 0.76, "optB88-vdW": 0.66, "RPBE": 0.51}, {"member": "Mo(321)", "rev-vdW-DF2": 0.15, "r²SCAN+rVV10": 0.13, "optB88-vdW": 0.16, "RPBE": 0.0}, {"member": "Mo₃Si(110)", "rev-vdW-DF2": 0.81, "r²SCAN+rVV10": 0.86, "optB88-vdW": 0.8, "RPBE": 0.95}, {"member": "Mo₅Si₃(110)", "note": "On a rigid slab the saddle has no imaginary mode, so its lowest one is left out of the rates.", "rev-vdW-DF2": 0.48, "r²SCAN+rVV10": 0.57, "optB88-vdW": 0.45, "RPBE": 0.18}, {"member": "hexagonal MoSi₂(10-11)", "note": "On the lowest proposed path DFT found no saddle, and its start relaxed straight to the products. ", "r²SCAN+rVV10": 0.95, "optB88-vdW": 0.83, "RPBE": 0.97}, {"member": "tetragonal MoSi₂(110)", "rev-vdW-DF2": 0.46, "r²SCAN+rVV10": 0.38, "optB88-vdW": 0.45, "RPBE": 0.53}, {"member": "tetragonal MoSi₂(112)", "note": "On the lowest proposed path DFT couldn't converge this step's saddle, so the barrier is only an estimate, which may be too high or too low. MoO2I* moves distant atoms of the slab by up to 0.41 Å, so its energy may include a change of the face itself.", "rev-vdW-DF2": 0.62, "r²SCAN+rVV10": 0.67, "optB88-vdW": 0.63, "RPBE": 0.74}]}]}